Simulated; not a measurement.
{"formula": "BaZnIn", "space_group": "P6_3/mmc", "property": "electric field gradients and quadrupole couplings", "method": {"name": "r²SCAN", "program": "dft", "known_error": "In our tests on 74 crystals, 83 quadrupole couplings of various elements lay typically 10% from the measured ones, and within 25% four times in five, though small ones can be far off."}, "notes": ["The gradients are for atoms at rest. Vzz is the tensor's principal value of largest size. A coupling is the size of eQVzz/h, for the isotope's tabulated quadrupole moment Q (Stone, IAEA, INDC(NDS)-0833, 2021). A site's number counts its element's sites in the structure's order.", "Spin–orbit coupling is left out, which can move the gradients at and beside In. In our tests it moved some heavy elements' by next to nothing, and Bi's in Bi₂Se₃ by over half."], "caution": "Some of these results are doubtful; see the notes after them.", "structure": {"cell": {"a": 4.986, "c": 17.341}, "sites": [["Ba", "2a", 0, 0, 0], ["Ba", "2b", 0, 0, 0.25], ["Zn", "4f", "1/3", "2/3", 0.1251], ["In", "4f", "1/3", "2/3", 0.6332]], "relaxed_in": "r²SCAN", "starting_structure": "a calculated one from the Alexandria database"}, "values": {"sites": {"Ba1": {"Vzz_1e21_V_per_m2": -2.92, "asymmetry": 0.0, "isotope": "137Ba", "quadrupole_coupling_size_MHz": 16.7, "highest_NQR_line_MHz": 8.33}, "Ba2": {"Vzz_1e21_V_per_m2": 2.06, "asymmetry": 0.0, "isotope": "137Ba", "quadrupole_coupling_size_MHz": 11.8, "highest_NQR_line_MHz": 5.88}, "Zn": {"Vzz_1e21_V_per_m2": 11.0, "asymmetry": 0.0, "isotope": "67Zn", "quadrupole_coupling_size_MHz": 32.5, "highest_NQR_line_MHz": 9.76}, "In": {"Vzz_1e21_V_per_m2": 14.3, "asymmetry": 0.0, "Vzz_axis": "along c", "isotope": "115In", "quadrupole_coupling_size_MHz": 267, "highest_NQR_line_MHz": 44.6}}}, "ground_state": {"method": "r²SCAN", "program": "dft", "energy_above_hull_meV_per_atom": 60, "magnetic_order": "none"}, "notes_on_the_results": {"notes": ["By Löwdin's projections, In's p orbital along the axis of Vzz holds 0.72 electrons, and the two across it 0.99 each on average. These counts move charge from anions to cations, so they compare only between sites with like neighbours, and to about 0.03 electron. In our tests such counts followed large changes of a gradient, but not always those of about 10%.", "At Ba1, Ba2 and Zn, a coarser mesh of k-points may change the gradient by up to a quarter, or by 0.04 × 10²¹ V/m² where it is small."]}, "run_times": {"this_property": ["r²SCAN single point with electric field gradients (12 atoms, 676 k-points): 21 s on 16 vCPUs (Intel Xeon).", "r²SCAN single point with electric field gradients (12 atoms, 300 k-points): 31 s on 4 vCPUs (Intel Xeon).", "r²SCAN single point (12 atoms, 300 k-points): 41 s on 4 vCPUs (Intel Xeon).", "Together these used 10 vCPU-minutes."]}}